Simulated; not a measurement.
{"formula": "Zn4P6ON12", "space_group": "I-43m", "property": "surface energy and band edges", "of": {"face": "(2 1 1)", "terminations": ["half a plane of N, with N at 0.22 Å beneath it as cut", "half a plane of N, with 2 P at 0.69 Å beneath it as cut"]}, "method": {"name": "r²SCAN on a slab, with HSE06 for the band edges that are marked so", "program": "dft", "known_error": "We haven't tested such a face's values against measurement."}, "notes": ["The surface stress is rough: in our test on one face of a metal, it went from 0.8 to 1.9 N/m with the mesh and the thickness.", "The cut leaves half of one plane on each side, and a face that ends in a whole plane can have very different values.", "The cut breaks 5.1 P–N (1.63 Å), 5.1 Zn–N (2.03 Å) and 1.3 Zn–O (2.06 Å) bonds per nm², for the two new faces together.", "The slab's two sides differ, so its energy and stress are their means, and any pair of numbers is in the order of the terminations.", "The slab is bare and stoichiometric. A learned potential (PET-OMat) chose its cut and starting positions, from which r²SCAN relaxed it, with its middle held. A reconstruction may have been missed.", "The remaining notes are on the crystal's structure and ground state.", "The gap in r²SCAN is typically 20 to 30% too narrow, by our tests."], "caution": "Some of these results are doubtful; see the notes after them.", "structure": {"cell": {"a": 8.023}, "sites": [["Zn", "8c", 0.1483, 0.1483, 0.1483], ["P", "12d", 0.25, 0.5, 0], ["O", "2a", 0, 0, 0], ["N", "24g", 0.1374, 0.1374, 0.4015]], "relaxed_in": "r²SCAN", "starting_structure": "a calculated one from the Materials Project", "slab": {"atoms": 138, "thickness_A": 19.7, "surface_cell": {"a": 6.95, "b": 11.35, "gamma": 90.0}}}, "values": {"mean_surface_energy_J_per_m2": 2.19, "ionisation_energy_eV": null, "electron_affinity_eV": null, "mean_tensile_surface_stress_averaged_over_directions_N_per_m": -0.9, "outer_atoms_move_out_from_slab_middle_A": [{"N": 0.0}, {"N": -0.28}]}, "ground_state": {"method": "r²SCAN", "program": "dft", "energy_above_hull_meV_per_atom": 0, "magnetic_order": "none"}, "notes_on_the_results": {"notes": ["Once relaxed, the slab seems to have an electric field inside, which tilts its levels from one face to the other. So its levels are unreliable, and aren't given as values.", "Relaxing moves Zn atoms by up to 1.2 Å, so the values are of a face that has rearranged, and may no longer end as it was cut.", "The slab has no gap, because its faces have states of their own or charge passes between them. Moments or a larger reconstruction could open a gap and lower the energy.", "Another cut of this face, which the learned potential puts about as low or lower, wasn't calculated to the end or failed a check."]}, "run_times": {"this_property": ["The learned potential PET-OMat, first guess at the structure, which DFT may not use (23 atoms): 10 s on 4 vCPUs (AMD EPYC).", "The learned potential PET-OMat, screening and relaxations of candidate slabs, 5 runs: from 2.4 min (at most 128 atoms, 1 face) to 14 min (at most 128 atoms, 6 faces) on 16 vCPUs (AMD EPYC), summing to 36 min.", "r²SCAN single point, 19 runs: from 10 s (92 atoms, 2 k-points, cell with vacuum) to 6.3 min (138 atoms, 40 k-points, cell with vacuum) on 16 vCPUs (AMD EPYC), summing to 31 min.", "r²SCAN single point, 6 runs: from 11 s (23 atoms, 54 k-points) to 48 s (46 atoms, 30 k-points) on 4 vCPUs (AMD EPYC), summing to 2.7 min.", "r²SCAN relaxation in a fixed cell, 7 runs (cell with vacuum): from 22 s (69 atoms, 4 k-points, 8 steps) to 6.5 min (138 atoms, 24 k-points, 8 steps) on 16 vCPUs (AMD EPYC), summing to 14 min.", "r²SCAN single point with band energies, 2 runs (cell with vacuum): 92 s (115 atoms, 16 k-points, bands at 16 k-points) and 2.4 min (138 atoms, 6 k-points, bands at 17 k-points) on 16 vCPUs (AMD EPYC).", "r²SCAN single point with band energies (23 atoms, 3×3×3 k-mesh, bands at 1 k-point): 9 s on 4 vCPUs (AMD EPYC).", "HSE06 single point with band energies (23 atoms, 3×3×3 k-mesh, bands at 4 k-points): 20 s on 16 vCPUs (AMD EPYC).", "HSE06 single point, 3 runs (cell with vacuum): from 62 s (69 atoms, 4 k-points) to 3.7 min (92 atoms, 6 k-points) on 16 vCPUs (AMD EPYC), summing to 5.9 min.", "Together these used 24 vCPU-hours.", "These runs were for 6 cuts of its faces together."]}}